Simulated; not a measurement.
{"formula": "SrMoO4", "space_group": "I4_1/a", "property": "an insulator's gap by GW with its levels iterated, and r²SCAN's screening held", "method": {"name": "evGW₀, starting from the crystal as relaxed in r²SCAN", "program": "VASP 6.6.1; our DFT code", "as_run": ["evGW₀, by VASP on top of our DFT code's G₀W₀, on the structure that r²SCAN relaxed in our DFT code, without spin–orbit coupling or phonons. The levels in G are iterated, while the orbitals and the screening stay r²SCAN's."], "by_quantity": ["band gap, least direct gap: evGW₀"], "in_general": "The quasiparticle levels are put back into the Green's function until they reproduce themselves, while the orbitals and the screening stay r²SCAN's. That suits s and p semiconductors, and fails where r²SCAN's bands are poor. Spin–orbit coupling and phonons are left out. On nine simple solids it missed measured gaps, with phonons' effect removed, by 0.1 eV on average and 0.4 at worst. Our DFT code calculates the first step and VASP the further cycles. Our own scripts extrapolate the first step in plane waves and k-points, add the cycles' change, and interpolate onto denser bands."}, "notes": ["evGW₀, by VASP on top of our DFT code's G₀W₀, on the structure that r²SCAN relaxed in our DFT code, without spin–orbit coupling or phonons. The levels in G are iterated, while the orbitals and the screening stay r²SCAN's."], "caution": "Some of these results are doubtful; see the notes after them.", "structure": {"origin_choice": 2, "cell": {"a": 5.411, "c": 11.987}, "sites": [["Sr", "4a", 0, 0.25, 0.125], ["Mo", "4b", 0, 0.25, 0.625], ["O", "16f", 0.138, 0.0137, 0.7065]], "relaxed_in": "r²SCAN", "starting_structure": "a measured one from the Crystallography Open Database"}, "values": {"band_gap_by_evGW₀_in_eV": 6.58, "least_direct_gap_by_evGW₀_in_eV": 6.58}, "notes_on_the_results": {"notes": ["Band gap by evGW₀: 6.58 eV, direct, at Γ. Other k-points, in another valley or along a flat band, lie so near an edge in energy that whether the gap is direct is too close to tell.", "Between the two edge states r²SCAN gives a gap of 4.16 eV, one step of GW from it gives 6.23 and evGW₀ gives 6.58.", "One step keeps only the share Z of the correction, 0.76 at the top and 0.80 at the bottom, and iterating the levels restores part of the rest.", "Convergence: the first step is our DFT code's, extrapolated in its k-mesh and basis, with a remainder that is fitted to higher cutoffs in small cells. What the cycles add to it is VASP's, on 16 k-points with the screening cut off at 100 eV. The numerical error is about ±0.09 eV, its largest part from the first step's extrapolations."], "on_the_method": {"caveats": ["The numerical error is about ±0.09 eV, its largest part from the first step's extrapolations."], "uncertainty_of_the_calculation": {"band gap": "0.09 eV"}}}, "run_times": {"this_calculation": ["Our DFT code, G₀W₀@r²SCAN quasiparticle energies with their ground state, 5 runs (12 atoms): from 23 s (4 k-points, 446 bands, 100 eV screening cutoff) to 6.2 min (32 k-points, 446 bands, 100 eV screening cutoff) on 4 vCPUs (Intel Xeon), summing to 13 min.", "Our DFT code, G₀W₀@r²SCAN quasiparticle energies with their ground state (12 atoms, 4 k-points, 1,718 bands, 260 eV screening cutoff): 3.5 min on 16 vCPUs (AMD EPYC).", "Our DFT code, r²SCAN single point with band energies (12 atoms, 75 k-points, bands at 5 k-points): 3 s on 4 vCPUs (Intel Xeon)."]}}